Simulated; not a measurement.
{"subject": "a clean grain boundary", "material": "Al (fcc)", "boundary": "Σ11 (441)/(-2-25)[1-10] asymmetric tilt boundary", "method": "Plane-wave PAW DFT in our DFT code, at 0 K, without vibrations or spin–orbit coupling. The cell is a periodic bicrystal of 80 atoms, with two equivalent boundaries about 14 Å apart. r²SCAN relaxed its atoms (to 0.01 eV/Å, from a shaken start in place of the program's test for saddles) and its third vector, with the other two held at r²SCAN's bulk lattice. The boundary's energy is the bicrystal's excess over the perfect crystal, on the same k-points in the plane. The work of separation is the energy to part one boundary into two faces in the same repeat, so it has no plastic work and no larger reconstruction. The faces are as the cut leaves them, and may keep part of the boundary. r²SCAN relaxed the faces on a coarser mesh, and their energy is on the bicrystal's. The values in PBEsol and RPBE are single points on r²SCAN's structures, scaled evenly to each method's own bulk volume. The bicrystal's mesh has 120 k-points, a Gaussian smearing of 0.15 eV is extrapolated to none, and the smooth cutoff's middle is 450 eV in r²SCAN, 450 eV in PBEsol and 450 eV in RPBE. The search for lower electronic states was on for these energies.", "search": "Potentials only proposed the structures. 2,565 trials, many with annealing, varied the grains' slide and the boundary's number of atoms, in repeats of up to 2 coincidence cells. Most ran on the learned potential NEP89, and the learned potential PET-MAD ranked the best. The first two searches, which were independent, ended on the same energy. r²SCAN relaxed 5 candidates, and this is the lowest that ended soundly, or the simplest within 0.003 J/m² plus 0.7% of it. The cut is the weakest that the potential found among 54 flat and wavy ones, with the two weakest compared in r²SCAN.", "lab_check": "This sort missed its lab check, of clean boundaries in metals. The median of three of our higher-energy boundaries stood for a polycrystal. The energies were measured hot, and ours are at 0 K. Works of separation are unchecked.", "our_tests": "These are of samples from all our crystals. Of 62 boundaries searched again, about three times as long and from other seeds, 4 fell by 3 to 5% in energy and no other by over 1%. In 30, grains 1.7 times as thick changed the energy by 1.3% on average (at most 6.5%), and the excess volume by 0.03 Å (10% of its mean). Relaxing 13 again, with no symmetry and the program's own tolerances and test for saddles, left 12 within 0.5%, while one grain of the other transformed. On six, VASP's r²SCAN was within 3% of our DFT code's in the work of separation, and in the energy within 4%, or 0.003 J/m² for a twin of 0.02.", "doubts": ["Some of these results are doubtful; see the notes after them."], "geometry": {"disorientation_deg": 50.5, "lower_grain's_directions": {"x": "[1-10]", "y": "[11-8]"}, "r²SCAN_lattice_constants_A": [3.995, 3.995, 3.995], "in_series": ["the misorientation of the (113) twin, on other planes through [1-10], at 54.7° (the plane's inclination to (113))"]}, "boundary_energy_J_m2": {"r²SCAN": 0.535, "PBEsol": 0.454, "RPBE": 0.4}, "work_of_separation_J_m2": {"r²SCAN": 1.67, "PBEsol": 1.82, "RPBE": 1.38}, "agreement": "The methods agree on the sign of the boundary's energy, and span 25% of r²SCAN's value. The methods agree on the sign of the work of separation, and span 26% of r²SCAN's value.", "r²SCAN_plain_faces": {"about": "r²SCAN relaxed the perfect crystal's slab, 14 Å thick or more and in its smallest repeat, at the flat cut on this plane that the potential found weakest. Where the grains' planes differ, it's the mean of their two slabs. The work to those faces is the work of that cleaving less the boundary's energy.", "work_of_cleaving_the_perfect_crystal_J_m2": 2.2, "work_of_separation_to_those_faces_J_m2": 1.66}, "r²SCAN_form": {"about": "A bond joins atoms within 3.41 Å. An atom is disturbed if its nearest shells, of twelve or more atoms, lie, as a root mean square, over a tenth of the shortest bond from their places in either grain. A hole's radius is the distance from its middle to the nearest nucleus. Counts are for one boundary.", "excess_volume_A3_per_A2": 0.37, "repeat_in_coincidence_cells": 1, "repeat's_area_A2": 45.8, "the_boundary's_plane_is": "no mirror or glide plane", "disturbed_atoms_per_nm2": 30.5, "net_bonds_missing_per_nm2": 13.1, "bonds_cut_in_separation_per_nm2": 48.0, "shortest_distances_A": {"bicrystal": {"Al–Al": 2.59}, "bulk": {"Al–Al": 2.82}}, "roomiest_hole's_radius_A": {"bicrystal": 2.24, "bulk": 2.0}}, "r²SCAN_sites": {"about": "The 12 most disturbed of the boundary's unlike sites, and then the bulk's.", "columns": ["element", "height_over_the_boundary_A", "in_each_repeat", "bonds", "shortest_bond_A", "mean_bond_A", "voronoi_volume_A3"], "rows": [["Al", -0.1, 1, 11, 2.69, 2.83, 16.5], ["Al", 1.0, 1, 12, 2.82, 2.93, 17.9], ["Al", -1.62, 1, 11, 2.82, 2.88, 17.9], ["Al", -0.11, 1, 10, 2.59, 2.81, 17.5], ["Al", -2.69, 1, 10, 2.59, 2.77, 16.6], ["Al", -0.36, 1, 11, 2.73, 2.85, 16.9], ["Al", 1.87, 1, 11, 2.69, 2.77, 15.5], ["Al", 1.12, 1, 11, 2.73, 2.8, 16.3], ["Al", 2.37, 1, 11, 2.73, 2.82, 16.5], ["Al", 2.56, 1, 11, 2.79, 2.87, 17.8], ["Al", -1.34, 1, 13, 2.82, 2.9, 16.7], ["Al", 0.58, 1, 12, 2.79, 2.9, 17.5], ["Al", "bulk", null, 12, 2.82, 2.82, 15.9]]}, "r²SCAN_other_forms": [{"repeat_in_coincidence_cells": 1, "boundary_energy_J_m2": 0.551, "excess_volume_A3_per_A2": 0.34}], "r²SCAN_structure": {"about": "The relaxed bicrystal, in Cartesian Å. One boundary lies at z = 14.28, and the other at about -1.", "cell": [[2.825, 0.0, 0.0], [0.0, 16.226, 0.0], [0.0, -2.435, 28.562]], "atoms": ["Al 0.00 3.04 0.23", "Al 1.41 8.98 0.51", "Al 0.00 15.26 0.96", "Al 1.41 5.14 1.58", "Al 0.00 11.30 1.67", "Al 1.41 1.27 2.02", "Al 0.00 7.38 2.37", "Al 1.41 13.52 2.69", "Al 0.00 3.41 3.16", "Al 1.41 9.59 3.38", "Al 0.00 15.74 3.75", "Al 1.41 5.66 4.25", "Al 0.00 11.81 4.45", "Al 1.41 1.70 4.87", "Al 0.00 7.87 5.18", "Al 1.41 14.03 5.49", "Al 0.00 3.91 5.94", "Al 1.41 10.08 6.18", "Al 0.00 0.00 6.59", "Al 1.41 6.15 6.99", "Al 0.00 12.31 7.23", "Al 1.41 2.19 7.68", "Al 0.00 8.35 7.99", "Al 1.41 14.53 8.30", "Al 0.00 4.42 8.72", "Al 1.41 10.57 8.92", "Al 0.00 0.49 9.42", "Al 1.41 6.64 9.79", "Al 0.00 12.82 10.01", "Al 1.41 2.71 10.48", "Al 0.00 8.85 10.80", "Al 1.41 14.95 11.15", "Al 0.00 4.93 11.50", "Al 1.41 11.08 11.59", "Al 0.00 0.97 12.21", "Al 1.41 7.25 12.66", "Al 0.00 13.19 12.94", "Al 1.41 3.09 13.33", "Al 1.41 -0.67 13.92", "Al 1.41 10.80 14.17", "Al 0.00 5.30 14.18", "Al 0.00 8.50 14.86", "Al 0.00 1.59 15.28", "Al 1.41 13.26 15.41", "Al 1.41 6.45 16.15", "Al 0.00 11.06 16.51", "Al 1.41 -0.50 16.65", "Al 0.00 4.14 16.84", "Al 1.41 8.87 17.43", "Al 0.00 13.53 17.80", "Al 1.41 1.96 17.87", "Al 0.00 6.66 18.50", "Al 1.41 11.33 18.92", "Al 0.00 -0.23 19.07", "Al 1.41 4.41 19.35", "Al 0.00 9.12 19.91", "Al 1.41 13.78 20.23", "Al 0.00 2.21 20.37", "Al 1.41 6.90 20.87", "Al 0.00 11.58 21.36", "Al 1.41 0.01 21.51", "Al 0.00 4.67 21.82", "Al 1.41 9.38 22.38", "Al 0.00 14.02 22.66", "Al 1.41 2.46 22.81", "Al 0.00 7.13 23.24", "Al 1.41 11.83 23.86", "Al 0.00 0.27 23.93", "Al 1.41 4.92 24.30", "Al 0.00 9.65 24.89", "Al 1.41 -1.93 25.09", "Al 0.00 2.73 25.23", "Al 1.41 7.34 25.58", "Al 1.41 0.54 26.33", "Al 0.00 12.21 26.45", "Al 0.00 5.29 26.87", "Al 0.00 8.49 27.55", "Al 1.41 2.99 27.56", "Al 1.41 -1.76 27.81", "Al 1.41 10.70 28.40"]}, "notes_on_the_results": {"doubts": ["A lower candidate was set aside, since its grains had distorted to their middles or its relaxation hadn't ended.", "With all its atoms free, the cleaved cell's thin grains or its second boundary changed, and r²SCAN's work of separation was 1.61 J/m². So the half of it around that boundary was held, which can leave the work a few per cent high.", "On the final mesh the cleaved cell has a force of 0.2 eV/Å left, counting its held atoms."]}, "run_times": ["search for the boundary's low forms, on the learned potential NEP89 (in LAMMPS) and the learned potential PET-MAD, 2 runs: 464 to 805 s each on 16 vCPUs (Intel Xeon).", "r²SCAN relaxation of the bulk, in our DFT code (1 atoms): 8 s on 16 vCPUs (AMD EPYC).", "r²SCAN relaxation of one form of the boundary, with single points of it and of the perfect crystal, in our DFT code, 5 runs (79 to 80 atoms): 181 to 599 s each on 16 vCPUs (AMD EPYC, Intel Xeon).", "r²SCAN single points of the bicrystal and the perfect crystal, in our DFT code, 2 runs (41 atoms): 745 to 1,274 s each on 16 vCPUs (Intel Xeon, Intel Xeon 6975P-C).", "search for the weakest cut, on the learned potential PET-MAD, 2 runs (80 atoms): 79 to 115 s each on 16 vCPUs (AMD EPYC, Intel Xeon).", "r²SCAN relaxation and single point of the cleaved cell, in our DFT code, 6 runs (41 to 80 atoms): 55 to 728 s each on 16 vCPUs (AMD EPYC, Intel Xeon, Intel Xeon 6975P-C).", "PBEsol relaxation of the bulk, in our DFT code (1 atoms): 8 s on 16 vCPUs (AMD EPYC).", "PBEsol single points of the bicrystal and the perfect crystal, in our DFT code (41 atoms): 435 s on 16 vCPUs (Intel Xeon).", "PBEsol single point of the cleaved cell, in our DFT code (80 atoms): 179 s on 16 vCPUs (Intel Xeon).", "RPBE relaxation of the bulk, in our DFT code (1 atoms): 9 s on 16 vCPUs (AMD EPYC).", "RPBE single points of the bicrystal and the perfect crystal, in our DFT code (41 atoms): 498 s on 16 vCPUs (Intel Xeon).", "RPBE single point of the cleaved cell, in our DFT code (80 atoms): 218 s on 16 vCPUs (Intel Xeon Platinum 8488C).", "search for the perfect crystal's weakest flat cut, on the learned potential PET-MAD (41 atoms): 62 s on 8 vCPUs (AMD EPYC)."]}